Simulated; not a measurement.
{"formula": "NiCO3", "space_group": "Pna2_1", "property": "altermagnetism and spin splitting", "method": {"name": "r²SCAN+U (U = 2.4 eV on Ni)", "program": "dft", "known_error": "Its classing of a given order agreed with a second analysis for all 137 antiferromagnets in our tests, so it is as sure as the calculated order and structure."}, "notes": ["These values belong to the calculated collinear order, which may well not be the real one, and another order would have others.", "In the calculated order, spins are parallel out to 3.12 Å, and opposed in all of the Ni–Ni pairs at 4.19 Å and in half at 4.21 Å. The real crystal's pattern can be another.", "The remaining notes are on the crystal's structure and ground state.", "In our tests on oxides of divalent Mn or Ni, the gap in r²SCAN with a U was mostly too narrow, by up to 1.8 eV.", "r²SCAN+U can choose the wrong magnetic order, or give one to a crystal that really has none."], "structure": {"cell": {"a": 6.095, "b": 4.194, "c": 7.822}, "sites": [["Ni", "4a", 0.0494, 0.1728, 0], ["C", "4a", 0.1916, 0.5959, 0.1892], ["O", "4a", 0.0758, 0.6943, 0.0627], ["O", "4a", 0.2047, 0.7458, 0.3312], ["O", "4a", 0.2105, 0.8237, 0.6718]], "relaxed_in": "r²SCAN+U (U = 2.4 eV on Ni)", "starting_structure": "a calculated one from the Alexandria database"}, "values": {"is_altermagnet": false, "largest_spin_moment_within_a_sphere_μB": 1.71, "best_other_order_less_best_altermagnet_meV_per_magnetic_atom": -7.0}, "measured": ["Measured on NiCO3 (R-3c): ordered moment 1.9 μB (for Ni, at 4.5 K, by neutron diffraction, on a powder)."], "ground_state": {"method": "r²SCAN+U", "program": "dft", "energy_above_hull_meV_per_atom": 125, "magnetic_order": "antiferromagnetic"}, "notes_on_the_results": {"notes": ["It isn't an altermagnet, since a translation takes one spin's atoms to the other's, which makes the two spins' bands the same at every k-point. Of the orders that were searched, the best altermagnet lies 7 meV per Ni higher. That compares the best order of each sort on the structure and k-points of the search's rougher runs, and so leaves out what each gains by relaxing.", "The remaining notes are on the crystal's structure and ground state.", "The crystal lies 125 meV per atom above another structure of this formula, a measured one (COD 9007712) in space group R-3c."]}}